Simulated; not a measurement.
{"formula": "GaTi4S8", "space_group": "F-43m", "property": "surface energy and work function", "of": {"face": "(1 0 0)", "termination": "2 S, with 2 S at 0.08 Å and 2 Ti at 0.20 Å beneath it as cut"}, "method": {"name": "r²SCAN on a slab", "program": "dft", "known_error": "In our r²SCAN tests on four faces of Fe and Ni, work functions were 0.25 to 1.0 eV too low, and Fe's mean surface energy matched measurement; other magnets' are untested."}, "notes": ["The slab was started in the crystal's magnetic order, and no other was tried at the face.", "The surface stress is rough: in our test on one face of a metal, it went from 0.8 to 1.9 N/m with the mesh and the thickness.", "The moments are sizes, for each element's outermost atoms, however deep those lie. Each is within a sphere whose radius is about 0.4 of its atom's shortest bond, so a change in that bond at the face changes the value by that alone.", "The cut breaks 8.0 Ti–S (2.56 Å) bonds per nm², for the two new faces together.", "The slab is bare and stoichiometric. A learned potential (PET-OMat) chose its cut and starting positions, from which r²SCAN relaxed it. A reconstruction may have been missed, and no other thickness was tried.", "The remaining notes are on the crystal's structure and ground state.", "Without a U, r²SCAN can turn an insulating sulfide or selenide with moments into a metal, as r²SCAN did GaV₄S₈ in our tests, though most such metals had no gap in HSE06 either.", "r²SCAN can give a metal moments that are too large, or that the real one lacks, and can choose the wrong order."], "caution": "Some of these results are doubtful; see the notes after them.", "values": {"surface_energy_J_per_m2": 0.36, "work_function_eV": 4.9, "tensile_surface_stress_averaged_over_directions_N_per_m": 1.1, "outer_atoms_move_out_from_slab_middle_A": {"S": 0.09}, "moment_within_spheres_of_topmost_atoms_μB": {"Ti": 0.32}, "their_moment_within_spheres_in_the_crystal_μB": {"Ti": 0.47}}, "structure": {"cell": {"a": 9.999}, "sites": [["Ga", "4a", 0, 0, 0], ["Ti", "16e", 0.3874, 0.3874, 0.3874], ["S", "16e", 0.1324, 0.1324, 0.1324], ["S", "16e", 0.6241, 0.6241, 0.6241]], "relaxed_in": "r²SCAN", "starting_structure": "a calculated one from the Materials Project", "slab": {"atoms": 52, "thickness_A": 20.0, "surface_cell": {"a": 7.07, "b": 7.07, "gamma": 90.0}}}, "ground_state": {"method": "r²SCAN", "program": "dft", "energy_above_hull_meV_per_atom": 0, "magnetic_order": "antiferromagnetic"}, "notes_on_the_results": {"notes": ["The atoms of so soft a crystal can stay where the learned potential left them, with forces under the limit, so the outer atoms' moves are unsure."]}, "run_times": {"this_property": ["The learned potential PET-OMat, first guess at the structure, which DFT may not use (26 atoms): 11 s on 4 vCPUs (AMD EPYC).", "The learned potential PET-OMat, screening and relaxations of candidate slabs, 4 runs: from 84 s (at most 96 atoms, 1 face) to 5.6 min (at most 166 atoms, 2 faces) on 16 vCPUs, summing to 11 min.", "r²SCAN relaxation in a fixed cell, 3 runs (52 atoms, spin-polarised, cell with vacuum): from 2.1 min (18 k-points, 5 steps) to 5.0 min (24 k-points, 6 steps) on 16 vCPUs (AMD EPYC), summing to 11 min.", "r²SCAN single point, 6 runs (spin-polarised): from 57 s (26 atoms, 448 k-points) to 3.2 min (52 atoms, 48 k-points, cell with vacuum) on 16 vCPUs (AMD EPYC), summing to 13 min.", "Together these used 9.2 vCPU-hours.", "These runs were for 3 cuts of its faces together."]}}